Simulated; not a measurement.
{"formula": "Ba3Si2As4", "space_group": "C2/c", "property": "effective masses", "method": {"name": "r²SCAN+rVV10 without spin–orbit coupling or phonons, as the bare bands' conductivity masses, averaged over each edge's carriers at 300 K", "program": "The DFT code and BoltzTraP2 26.3.1", "known_error": "In our tests against HSE06 with spin–orbit coupling, r²SCAN's mean masses were 8% off for the electrons of 12 semiconductors and 13% off for the holes of nine, which were mostly too light."}, "notes": ["A carrier's mass is the harmonic mean over directions.", "The distance to the next band is the least at one k-point, among the states within 0.1 eV of the edge.", "Coordinates of k are in the reciprocal axes of the conventional cell."], "caution": "The crystal's structure or ground state is in some doubt; see the notes after the results.", "values": {"electron_mass_mₑ": 0.42, "electron_masses_by_direction_mₑ": {"along b": 0.28, "at 8° from a": 0.33, "at 8° from the normal to the ab plane": 2.1}, "electron_density_of_states_mass_mₑ": 0.56, "effective_density_of_conduction_states_at_300_K_per_cm3": 1.1e+19, "conduction_bottom_at": "Γ", "distance_to_the_next_conduction_band_eV": 0.88, "hole_mass_mₑ": 1.8, "hole_masses_by_direction_mₑ": {"at 7° from a": 1.2, "along b": 2.2, "at 7° from the normal to the ab plane": 2.3}, "hole_density_of_states_mass_mₑ": 3.1, "effective_density_of_valence_states_at_300_K_per_cm3": 1.4e+20, "valence_top_at": "near k = (0.33, 0, −0.49)", "distance_to_the_next_valence_band_eV": 0.06}, "structure": {"cell": {"a": 9.566, "b": 17.481, "c": 7.718, "beta": 122.58}, "sites": [["Ba", "4e", 0, 0.0565, 0.25], ["Ba", "4e", 0, 0.5659, 0.25], ["Ba", "4e", 0, 0.8097, 0.25], ["Si", "8f", 0.148, 0.3186, 0.3435], ["As", "8f", 0.2394, 0.4276, 0.2545], ["As", "8f", 0.2455, 0.198, 0.2945]], "relaxed_in": "r²SCAN+rVV10", "starting_structure": "a measured one from the Crystallography Open Database"}, "ground_state": {"method": "r²SCAN+rVV10", "program": "dft", "energy_above_hull_meV_per_atom": 0, "magnetic_order": "none"}, "notes_on_the_results": {"notes": ["The remaining notes are on the crystal's structure and ground state.", "At its size, the gap in r²SCAN+rVV10 is typically 20 to 40% too narrow, by our tests, and can be under half the real one."]}, "run_times": {"this_property": ["r²SCAN+rVV10 single point with band energies, 6 runs (18 atoms, 3×3×3 k-mesh): from 10 s (bands at 36 k-points) to 41 s (bands at 256 k-points) on 16 vCPUs (AMD EPYC), summing to 3.1 min.", "r²SCAN+rVV10 single point with band energies (18 atoms, 3×3×3 k-mesh, bands at 1 k-point): 17 s on 4 vCPUs (AMD EPYC).", "BoltzTraP2, band interpolation and Boltzmann transport (18 atoms, 8 bands, 630 irreducible k-points): 14 s on 4 vCPUs (Intel Xeon).", "Together these used 51 vCPU-minutes."]}}